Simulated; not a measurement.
{"formula": "Y4SiCBi", "space_group": "Cmcm", "property": "orbital make-up of the electronic states", "method": {"name": "r²SCAN, with Löwdin's projections of the states", "program": "our DFT code", "known_error": "In our tests on 61 crystals, our DFT code and VASP agreed within 0.05 eV on a centre and 1 point on a share nine times in ten, but another choice of orbitals often changes a share by 10 to 60% of itself, and typically moves a centre by 0.1 eV, or by 0.3 for an early metal's d and 0.7 for a metal's p."}, "notes": ["Our DFT code projects the states on free atoms' orbitals, made orthogonal by Löwdin's method, and our own script averages over energy, so counts and shares are approximate.", "A shell's centre is the mean energy of the middle 80% of its filled states, over all its element's atoms, and its marks are the means around their 10% and 90% points. Its count includes its share of the bonds, so a formally empty shell has one too.", "Energies are from the Fermi level, and states are counted down to −17 eV. A shell may have gaps between its marks, so its centre is a mean and needn't be a level. Weight in a distant band can pull a mark far out, and the centre too.", "Densities of states are of both spins, and are converged to about 5%, except beside narrow peaks and in dips. Those at the Fermi level are averaged over about 0.1 eV, so beside a steep edge they take in its tail.", "The rest of the states lies in shells that aren't named, such as most elements' outer s, or in no orbital, as between the atoms. Most metals' empty p shells aren't projected on, so their neighbours' counts and shares take in part of that weight.", "The d shell of Y is wide enough to take in part of the neighbours' states, so its weight in the filled states and at the Fermi level can be too high.", "These states are calculated without spin–orbit coupling, which would split Bi 6p."], "values": {"filled_shells": {"Y 4d": {"electrons_per_atom": 2.0, "centre_eV": null, "lower_mark_eV": null, "upper_mark_eV": -0.7}, "Si 3p": {"electrons_per_atom": 3.4, "centre_eV": -2.14, "lower_mark_eV": -3.5, "upper_mark_eV": -1.4}, "C 2p": {"electrons_per_atom": 3.3, "centre_eV": -2.75, "lower_mark_eV": -4.2, "upper_mark_eV": -1.7}, "Bi 6s": {"electrons_per_atom": 1.6, "centre_eV": -11.77, "lower_mark_eV": -11.9, "upper_mark_eV": -11.2}, "Bi 6p": {"electrons_per_atom": 3.8, "centre_eV": -3.31, "lower_mark_eV": -4.3, "upper_mark_eV": -2.2}}, "states_at_the_fermi_level_per_eV_per_atom": 0.55, "mean_states_per_eV_per_atom_in_ranges_from_the_fermi_level": {"−1.5 to 0 eV": 0.19, "−0.3 to 0 eV": 0.38, "0 to 0.3 eV": 0.8, "0 to 1.5 eV": 0.81}, "shares_at_the_fermi_level_percent": {"Y 4d": 89, "Si 3p": 3, "C 2p": 2, "Bi 6p": 1, "the rest": 5}, "states_at_the_fermi_level_per_eV_per_atom_of_its_element": {"Y 4d": 0.85, "Si 3p": 0.1, "C 2p": 0.07, "Bi 6s": 0.009, "Bi 6p": 0.049}}, "structure": {"cell": {"a": 6.725, "b": 15.51, "c": 6.744}, "sites": [["Y", "4c", 0, 0.0819, 0.25], ["Y", "4c", 0, 0.4056, 0.25], ["Y", "8d", 0.25, 0.25, 0], ["Si", "4c", 0, 0.8852, 0.25], ["C", "4c", 0, 0.2471, 0.25], ["Bi", "4c", 0, 0.6047, 0.25]], "relaxed_in": "r²SCAN", "starting_structure": "a calculated one from the Alexandria database"}, "ground_state": {"method": "r²SCAN", "program": "our DFT code", "energy_above_hull_meV_per_atom": 41, "magnetic_order": "none"}, "notes_on_the_results": {"notes": ["Part of Y 4d lies far down, among the s bands, which pull its lower mark down to −7.8 eV, and can pull its centre too, which comes out at −2.82 eV, so neither is given as a value.", "Within 1.5 eV of the Fermi level the density of states, per eV and atom and averaged over about 0.1 eV, is highest (1.34) at the upper end of that range. Within 1.5 eV of the Fermi level it is lowest (0.048) at −0.65 eV."]}, "run_times": {"this_property": ["Our DFT code, r²SCAN single point with density of states (14 atoms, 6×6×6 k-mesh, 1,210-point k-mesh for the density of states): 43 s on 16 vCPUs (AMD EPYC)."]}}